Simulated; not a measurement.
{"formula": "BaTaNbS6", "space_group": "P3", "property": "orbital make-up of the electronic states", "method": {"name": "r²SCAN+rVV10, with Löwdin's projections of the states", "program": "our DFT code", "known_error": "In our tests on 61 crystals, our DFT code and VASP agreed within 0.05 eV on a centre and 1 point on a share nine times in ten, but another choice of orbitals often changes a share by 10 to 60% of itself, and typically moves a centre by 0.1 eV, or by 0.3 for an early metal's d and 0.7 for a metal's p."}, "notes": ["Our DFT code projects the states on free atoms' orbitals, made orthogonal by Löwdin's method, and our own script averages over energy, so counts and shares are approximate.", "A shell's centre is the mean energy of the middle 80% of its filled states, over all its element's atoms, and its marks are the means around their 10% and 90% points. Its count includes its share of the bonds, so a formally empty shell has one too.", "Energies are from the valence-band top, and states are counted down to −17 eV. A shell may have gaps between its marks, so its centre is a mean and needn't be a level. Weight in a distant band can pull a mark far out, and the centre too.", "The shares of the highest filled and the lowest empty state are means over any states that are degenerate with them. Those within 0.3 eV can differ, since a flatter band nearby can outweigh that state.", "The rest of the states lies in shells that aren't named, such as most elements' outer s, or in no orbital, as between the atoms. Most metals' empty p shells aren't projected on, so their neighbours' counts and shares take in part of that weight.", "The empty d shell of Ba is projected on for the shares, and not for the counts.", "The d shell of Ba is wide enough to take in part of the neighbours' states, so its weight in the filled states can be too high.", "These states are calculated without spin–orbit coupling, which would split Ba 5p and Ta 5d.", "The remaining notes are on the crystal's structure and ground state.", "The gap in r²SCAN+rVV10 is typically 20 to 30% too narrow, by our tests."], "caution": "The crystal's structure or ground state is in some doubt; see the notes after the results.", "structure": {"cell": {"a": 6.335, "c": 6.305}, "sites": [["Ba", "1a", 0, 0, 0], ["Ta", "1b", "1/3", "2/3", 0.3879], ["Nb", "1c", "2/3", "1/3", 0.4125], ["S", "3d", 0.0043, 0.3545, 0.6054], ["S", "3d", 0.478, 0.4741, 0.1413]], "relaxed_in": "r²SCAN+rVV10", "starting_structure": "a calculated one from the Alexandria database"}, "values": {"filled_shells": {"Ba 5p": {"electrons_per_atom": 6.0, "centre_eV": -12.38, "lower_mark_eV": -13.1, "upper_mark_eV": -11.6}, "Ta 5d": {"electrons_per_atom": 3.5, "centre_eV": null, "lower_mark_eV": null, "upper_mark_eV": -1.2}, "Nb 4d": {"electrons_per_atom": 3.7, "centre_eV": null, "lower_mark_eV": null, "upper_mark_eV": -1.1}, "S 3p": {"electrons_per_atom": 4.6, "centre_eV": -2.42, "lower_mark_eV": -4.3, "upper_mark_eV": -0.6}}, "shares_within_0.3_eV_of_the_valence_band_top_percent": {"S 3p": 88, "Nb 4d": 4, "Ta 5d": 4, "Ba 5d": 2, "the rest": 3}, "shares_within_0.3_eV_of_the_conduction_band_bottom_percent": {"Nb 4d": 42, "Ta 5d": 28, "S 3p": 22, "Ba 5d": 3, "the rest": 5}, "shares_of_the_highest_filled_state_percent": {"S 3p": 90, "Nb 4d": 4, "Ta 5d": 3, "the rest": 3}, "shares_of_the_lowest_empty_state_percent": {"Nb 4d": 38, "Ta 5d": 31, "S 3p": 23, "Ba 5d": 5, "the rest": 4}}, "ground_state": {"method": "r²SCAN+rVV10", "program": "our DFT code", "energy_above_hull_meV_per_atom": 69, "magnetic_order": "none"}, "notes_on_the_results": {"notes": ["Part of Ta 5d lies far down, among the s bands, which pull its lower mark down to −10.3 eV, and can pull its centre too, which comes out at −3.80 eV, so neither is given as a value.", "Part of Nb 4d lies far down, among the s bands, which pull its lower mark down to −9.6 eV, and can pull its centre too, which comes out at −3.52 eV, so neither is given as a value.", "The highest energy at which Ba 5p holds most of the states is −12.64 eV, with no empty range between that and the next filled states.", "The remaining notes are on the crystal's structure and ground state.", "The crystal's relaxation moved far from the starting structure."]}, "run_times": {"this_property": ["Our DFT code, r²SCAN+rVV10 single point with density of states, 2 runs (9 atoms, 100 k-points, 900-point k-mesh for the density of states): 17 to 23 s each on 16 vCPUs (AMD EPYC).", "Of these, the runs added for the analysis of the shells (methods run: r²SCAN+rVV10) used 6.1 vCPU-minutes.", "Of these, the runs added for the analysis of the band edges (methods run: r²SCAN+rVV10) used 4.5 vCPU-minutes.", "A calculation may also rest on runs that weren't added for it."]}}